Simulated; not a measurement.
{"formula": "TaMnP", "space_group": "Pnma", "property": "surface energy and work function", "of": {"face": "(0 0 1)", "termination": "Mn, with P at 0.53 Å beneath it as cut"}, "method": {"name": "r²SCAN on a slab", "program": "dft", "known_error": "In our r²SCAN tests on four faces of Fe and Ni, work functions were 0.25 to 1.0 eV too low, and Fe's mean surface energy matched measurement; other magnets' are untested."}, "notes": ["The slab was started in the crystal's magnetic order, and no other was tried at the face.", "The surface stress is rough: in our test on one face of a metal, it went from 0.8 to 1.9 N/m with the mesh and the thickness.", "The moments are sizes, for each element's outermost atoms, however deep those lie. Each is within a sphere whose radius is about 0.4 of its atom's shortest bond, so a change in that bond at the face changes the value by that alone.", "The slab is bare and stoichiometric. A learned potential (PET-OMat) chose its cut and starting positions, from which r²SCAN relaxed it. A reconstruction may have been missed, and no other thickness was tried.", "The values leave out spin–orbit coupling.", "The remaining notes are on the crystal's structure and ground state.", "r²SCAN can give a metal moments that are too large, or that the real one lacks, and can choose the wrong order."], "structure": {"cell": {"a": 6.187, "b": 3.489, "c": 7.361}, "sites": [["Ta", "4c", 0.033, 0.25, 0.1664], ["Mn", "4c", 0.1398, 0.25, 0.5614], ["P", "4c", 0.2676, 0.25, 0.8673]], "relaxed_in": "r²SCAN", "starting_structure": "a calculated one from the Materials Project", "slab": {"atoms": 24, "thickness_A": 14.7, "surface_cell": {"a": 3.49, "b": 6.19, "gamma": 90.0}}}, "values": {"surface_energy_J_per_m2": 2.05, "work_function_eV": 4.03, "tensile_surface_stress_averaged_over_directions_N_per_m": 2.0, "outer_atoms_move_out_from_slab_middle_A": {"Mn": 0.12}, "moment_within_spheres_of_topmost_atoms_μB": {"Mn": 3.88}, "their_moment_within_spheres_in_the_crystal_μB": {"Mn": 2.31}}, "ground_state": {"method": "r²SCAN", "program": "dft", "energy_above_hull_meV_per_atom": 0, "magnetic_order": "antiferromagnetic"}, "notes_on_the_results": {"notes": ["The cut breaks 18.5 Mn–P (2.33 Å), 18.5 Ta–Mn (2.95 to 2.98 Å), 9.3 Mn–Mn (2.62 Å), 9.3 Ta–P (2.64 Å) and 9.3 Ta–Ta (3.03 Å) bonds per nm², for the two new faces together."]}, "run_times": {"this_property": ["The learned potential PET-OMat, first guess at the structure, which DFT may not use (12 atoms): 14 s on 4 vCPUs (Intel Xeon).", "The learned potential PET-OMat, screening and relaxations of candidate slabs, 3 runs (at most 96 atoms): from 45 s (1 face) to 3.5 min (13 faces) on 16 vCPUs (AMD EPYC), summing to 5.1 min.", "r²SCAN relaxation in a fixed cell, 4 runs (spin-polarised, cell with vacuum): from 61 s (24 atoms, 66 k-points, 7 steps) to 4.1 min (48 atoms, 33 k-points, 7 steps) on 16 vCPUs (AMD EPYC), summing to 11 min.", "r²SCAN single point, 8 runs (spin-polarised): from 33 s (12 atoms, 1,296 k-points) to 3.9 min (48 atoms, 64 k-points, cell with vacuum) on 16 vCPUs, summing to 15 min.", "Together these used 8.4 vCPU-hours.", "These runs were for 4 cuts of its faces together."]}}